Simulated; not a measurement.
{"formula": "Ru2Si3", "space_group": "Pbcn", "property": "self-trapping of a carrier as a small polaron", "of": {"carrier": "hole"}, "method": {"name": "r²SCAN supercell at one k-point, searched from several distortions in PBEsol, with the carrier's self-interaction avoided by taking its energy from an orbital of the distorted, neutral cell and its forces from a run with a twentieth of it", "program": "VASP 6.6.1, with our DFT code for the permittivities", "known_error": "In 34 cases in oxides and halides, of which only three were free holes, it agreed with measurement on whether a carrier traps itself."}, "notes": ["Only a few of the crystal's bonds and sites were distorted, so a trap elsewhere isn't ruled out.", "The remaining notes are on the crystal's structure and ground state.", "In an intermetallic compound, boride, carbide or silicide of a transition metal, the gap in r²SCAN can be too wide as well as too narrow."], "caution": "The crystal's structure or ground state is in some doubt; see the notes after the results.", "structure": {"cell": {"a": 11.084, "b": 8.946, "c": 5.536}, "sites": [["Ru", "4c", 0, 0.0399, 0.25], ["Ru", "4c", 0, 0.5761, 0.25], ["Ru", "8d", 0.2456, 0.1877, 0.2372], ["Si", "8d", 0.0739, 0.2062, 0.9428], ["Si", "8d", 0.1328, 0.3972, 0.3964], ["Si", "8d", 0.1792, 0.0631, 0.5869]], "relaxed_in": "r²SCAN", "starting_structure": "a calculated one from the Materials Project"}, "values": {"trapping_energy_eV": 0.0}, "ground_state": {"method": "r²SCAN", "program": "our DFT code", "energy_above_hull_meV_per_atom": 0, "magnetic_order": "none"}, "notes_on_the_results": {"notes": ["The supercell has 80 atoms, and its images lie 10.5 Å apart. In that cell, at one mean-value k-point, away from Γ, VASP relaxed seven starting distortions with PBEsol, in which none bound the hole, and then the likeliest of them with r²SCAN. In r²SCAN, at that k-point, the undistorted cell's highest filled orbital is 65% on Ru and 35% on Si, counting only what lies within spheres about the atoms.", "No self-trapped hole was found. From the likeliest starting structure it spread too far to count as localised in both functionals, even when the forces that it exerts on the atoms were artificially increased. So the trapping energy is given as 0. A large polaron, wider than the cell, isn't ruled out.", "A starting distortion around a single atom was calculated for Ru, and for no other element. A lower state may have been missed, since the starting structures covered none of the three sites of Si. Much of the valence-band top lies on Ru.", "The remaining notes are on the crystal's structure and ground state.", "Learned potentials relaxed some other structures of this formula and put them higher, and DFT didn't calculate them, so one may still be lower."]}, "run_times": {"this_property": ["Our DFT code, r²SCAN single point (40 atoms, 16 k-points): 28 s on 4 vCPUs (AMD EPYC).", "Our DFT code, r²SCAN DFPT Γ-point phonons, permittivity and Born charges with their ground state (40 atoms, 90 k-points, further k-points of its own for the field's response): 9.1 min on 16 vCPUs (AMD EPYC)."]}}